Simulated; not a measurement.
{"title": "H• breaking the Si–Ge dimer bond of (*GeF)(*Si)₂SiF, from the Si side, on Si₀.₅Ge₀.₅(100)-(2×1), with one F on each dimer atom, at site 6", "sort": "a radical's attack on a dimer bond", "process": "chemical etching, by neutral molecules or atoms in a vacuum, with no ions, light or solvent", "equation": "(*GeF)(*Si)₂SiF + H(g) → (*Si)₂SiHF + *GeF•", "notation": "A star marks an atom that is bound to the rest of the solid, a dot a dangling bond, and (g) one molecule or atom in the gas.", "surface": "Si₀.₅Ge₀.₅(100)-(2×1), with one F on each dimer atom. It was made from the H-ended face, with F in place of each H.", "molecules": ["H, hydrogen atom"], "series": [{"series": "A radical breaks one of a surface atom's bonds (the surface: Si₀.₅Ge₀.₅(100)-(2×1), with one F on each dimer atom; the site: 6; the bond: to *GeF (a dimer bond); the atom's end groups: F; the atom's bonds to the solid: 3; the atom that the radical attacks: the reacting one)", "what_changes": "the etchant", "here": "H"}, {"series": "A radical breaks one of a surface atom's bonds (the etchant: H; the surface: Si₀.₅Ge₀.₅(100)-(2×1), with one F on each dimer atom; the site: 6; the atom's end groups: F; the atom's bonds to the solid: 3; the atom that the radical attacks: the reacting one; the kind of bond: one to the solid)", "what_changes": "the bond", "here": "to *GeF (a dimer bond)"}, {"series": "A radical breaks one of a surface atom's bonds (the etchant: H; the atom's end groups: F; the atom's bonds to the solid: 3; the atom that the radical attacks: the reacting one; the kind of bond: one to the solid)", "what_changes": "the surface and its site, and where an atom has unlike bonds the one that breaks", "here": "Si₀.₅Ge₀.₅(100)-(2×1), with one F on each dimer atom; site 6; (*GeF)(*Si)₂SiF; bond to *GeF (a dimer bond)"}, {"series": "A radical breaks one of a surface atom's bonds (the etchant: H; the surface: Si₀.₅Ge₀.₅(100)-(2×1), with one F on each dimer atom; the site: 6; the atom's end groups at first: F; the atom that the radical attacks: the reacting one; the kind of bond: one to the solid; the earlier steps' gas: F₂)", "what_changes": "the number of earlier steps on that atom, and where an atom has unlike bonds the one that breaks", "here": "0, (*GeF)(*Si)₂SiF, bond to *GeF (a dimer bond)"}, {"series": "A radical breaks one of a surface atom's bonds (the etchant: H; the surface: Si₀.₅Ge₀.₅(100)-(2×1), with one X on each dimer atom; the site: atom 55, (*GeX)(*Si)₂SiX; the bond: to *GeX (a dimer bond); the atom's end groups: X; the atom's bonds to the solid: 3; the atom that the radical attacks: the reacting one)", "what_changes": "the halogen X", "here": "F"}], "method": {"slab": "The slab was cut from the bulk crystal, with 7 atomic layers and an H-capped back. The lowest 2 layers and their H are held. For this record DFT relaxed all but the 32 held atoms of the slab's 80 (Ge₂₈Si₂₈H₁₆F₈), in a periodic cell of 11.07 by 11.07 Å at 90° (1.22 nm²) that is 25 Å high. The cell's sides and the held atoms' places were set beforehand, with our DFT code, another plane-wave PAW code.", "dft": "Plane-wave PAW DFT in VASP 6.6.1, with a cutoff of 500 eV, a 2×2 mesh of k-points shifted from Γ by 0.5 and 0.5 of a step, Gaussian smearing of 0.01 eV and a dipole correction. Each gas is one molecule in a box, at the same cutoff. The PAW datasets are VASP's F_GW_new, Ge_GW, Ge_d, H_GW and Si, whose projectors are applied in real space on slabs. Of an element's two, the one with the d shell as valence is for its atoms in the bonds that the search named, those that leave, those bound to N, O or F before the step, and a gas's. Structures were converged on r²SCAN+rVV10's own forces, to 0.03 eV/Å unless a doubt says otherwise, by our optimiser, in which a learned potential only chooses the next point. Each energy is then a single point from a fresh start, with its total moment held at a whole number. Where a closed shell on a slab had orbitals that polarise easily, or a narrow gap, a start with opposed moments was tried too, and a triplet if that won, if the gap was narrow or, in r²SCAN+rVV10, if one atom had filled and empty levels close together. A molecule with a small gap was tried at other total moments. Other methods began from r²SCAN+rVV10's moments, and on a slab kept an open shell's total. The lowest state is given, and that search can miss a lower one. The values in HSE06-D3(BJ), rev-vdW-DF2 and RPBE are such single points on r²SCAN+rVV10's structures, and not those methods' own minima or saddles. RPBE has no dispersion term, so can put a state that dispersion binds, as it does a large adsorbed molecule, far too high. Short launches in RPBE start each run, seed its spins, and print the charges of r²SCAN+rVV10's orbitals, which they then hold still. Their energies and forces, of which VASP can warn, aren't used. HSE06's exact exchange is on VASP's coarser grid (PRECFOCK = Fast), which by an estimate puts about 1% of such cases off by 0.02 to 0.05 eV, or over 10% of a small value.", "search": "Paths were searched with the potential PET-MAD (PET-MAD-S 1.6, learned from r²SCAN without spin), with D3(BJ) added. From 1 choice of reacting atoms it relaxed 80 poses with the bonds half made, tried to climb from 2 of them to saddles, and drove the bonds from 26 other starts, and found 5 paths, repeats included. The lowest paths, if any, were then tried in DFT. A lower path, or another reaction altogether, may exist. Any barrier between the gas and the path's start wasn't searched for in DFT. Beside those counts, a second search from 23 new starts, with another learned potential, offered DFT no further path. Paths that begin after some other reaction were refused. The lowest product was also sought by a second search, from new starts. Products with no other broken bond were also sought from every side of the bond. The searches for paths gave DFT none of this step. In a further try DFT led the etchant to the bond along 5 open lines, which PET-MAD had helped to choose. On a line, one of the etchant's atoms was held near points 0.2 Å apart while the rest relaxed roughly, and was then let go. Saddles were sought freely from the humps of any line that ended as asked. Of 5 starts, 5 gave the step's new bonds with no other change, and none took the etchant to another atom or bond. The path that is given came from that try.", "clusters": "A value “on a cluster” is the slab's in HSE06-D3(BJ), plus the named method's less HSE06-D3(BJ)'s on H13F2Ge3Si6, which is cut from each structure around the reacting atoms, with H on its 12 cut bonds. A gas is its own cluster. Those runs are PySCF's, all-electron and scalar-relativistic (X2C), with density fitting and no counterpoise correction. The functionals are in x2c-TZVPPall with added diffuse functions, and the VV10 and rVV10 terms are evaluated on densities that were converged without them. Whatever the cluster leaves out, such as most of a molecule's binding by dispersion, stays the hybrid's. As a test of the cut, the change from r²SCAN+rVV10 to HSE06-D3(BJ) in the reaction energy differs by 0.06 eV between cluster and slab, or 3% of that value. In six steps of deposition, ωB97M-V's values on a cluster lay a mean 0.07 eV (6%) from its values on the whole slab in our DFT code, mostly binding more, and 0.19 eV (25%) for one adsorption.", "zero_point_terms": "They are harmonic, from the vibrations of 9 atoms at and around the reacting bonds, with all the others held. DFT's are from central differences of 0.03 Å, which soften the turning of an X–H, so that a free H₂'s or HF's reads up to about 200i cm⁻¹. "}, "known_errors": ["For five abstractions of H from silanes and germane by H or Br atoms in the gas, whose measured activation energies are 0.03 to 0.22 eV, r²SCAN+rVV10 and HSE06-D3(BJ) gave no barrier, and CCSD(T) on r²SCAN+rVV10's paths was 67% too low, so all missed our mark. The highest step of one atom's removal didn't predict the measured activation energies of eight whole etches of Si and SiO₂, and missed our mark. Three of those, all by halogens or their atoms, had a stage for which no path to a stable product was found, and the other five were off by 0.8 eV on average (about 80%). These checks, and any counts of repeated searches, are from calculations in our DFT code, another code. The quickest 26 of 28 steps that were searched afresh in both codes had the same sort of outcome, though in one a search found only a part of the path. Their r²SCAN+rVV10 barriers and other energies differed by a mean 0.018 eV (under 2%), and by at most 0.05 eV but for two reaction energies (0.13 and 0.28 eV), whose searches probably found different products. The other 2 weren't compared.", "In a random 44 steps with a whole barrier, a harder search from another seed moved that by a mean 0.04 eV (3%), and lowered no highest saddle by over 0.05 eV, but in two it found only a barrier 0.3 or 0.5 eV (5 or 48%) higher. Of eight with a partial or stray path, it lowered one by 1.05 eV (75% of those barriers' mean). Of 11 with no barrier, it gave a saddle in one. ", "Energies are electronic ones, extrapolated to no smearing, with no zero-point, thermal or entropy terms and no spin–orbit coupling. They hold for this slab and coverage, and the slab's size wasn't varied for this case."], "doubts": ["Semilocal DFT spreads an unpaired electron too widely, which usually lowers a radical's barriers, and can remove them.", "The alloy is one random arrangement, with each layer half Ge and every dimer Si–Ge, whereas Ge gathers at a real face."], "reacting_bonds": {"mechanism_searched": "The radical binds to the reacting Si atom, and the bond parts. An attack on the bond's other atom is another step.", "site_and_mechanism": "directly", "bonds_to_form": ["Si55–H81"], "bonds_to_break": ["Si55–Ge54"]}, "outcome": "No barrier was found along this path. DFT followed it to the reacted state. It starts 0.04 eV below the reactants apart, with the gas's nearest atom 2.7 Å from one of the surface's. The etchant was led in along one line, and was let go 1.7 Å from the atom at which it was aimed. From any point to a later one the energy rose by no more than 0.01 eV. A free etchant may well be drawn to another atom first.", "values": [{"quantity": "barrier from the path's start to its end", "definition": "No saddle was found, in r²SCAN+rVV10. The other methods didn't test that.", "eV": {"r²SCAN+rVV10": 0.0}}, {"quantity": "reaction energy", "definition": "The energy of the path's end less that of the reactants apart. It's negative where the step releases energy. The product is the minimum in which this path ends, and may not be the lowest.", "eV": {"r²SCAN+rVV10": -1.92, "HSE06-D3(BJ)": -1.76, "rev-vdW-DF2": -2.01, "RPBE": -1.57, "ωB97M-V on a cluster": -1.92}, "agreement": "The slab's 3 methods with dispersion agree on the sign, and span 0.25 eV, or 13% of r²SCAN+rVV10's value. RPBE, without dispersion, has the same sign as r²SCAN+rVV10.", "zero_point_term_to_add_eV": {"r²SCAN+rVV10": 0.2}}], "notes": ["A separate search over sites and conformers found no product of this equation alone that lies more than 0.05 eV below this path's."], "states": {"about": "All of these are r²SCAN+rVV10's, unless a key names another method. An atom's number is its place in the cell, and a bonded neighbour is any atom within about 1.3 times the sum of the covalent radii, which at a saddle can be a mere contact. Energies count from the surface before the step, with any arriving gas far away. Stiff vibrations are the harmonic ones above 1300 cm⁻¹, of the atoms around the reacting bonds alone. An atom's moment is that within its Voronoi cell. A slab's gap and edges are those of the whole thin slab at its k-points, surface states and underside included, so they aren't the material's own. Those points omit Γ, so they can overstate even the slab's gap, and serve only to compare states. The dipole is the whole cell's, and is positive where its positive end is on top. Bader's charges are left out where their basins were doubtful, and on a slab with covalent bonds between like atoms, where their signs can mislead. Hirshfeld's are on another scale, and are usually several times smaller. ", "in_order": [{"state": "the surface before the step", "is": "a minimum", "lengths_Å": {"Si55–Ge54": 2.47}, "bonded_neighbours_Å": {"Ge54": "F78 1.75, Si43 2.40, Si55 2.47, Ge46 2.44", "Si55": "F79 1.60, Si47 2.35, Si48 2.36, Ge54 2.47"}, "hirshfeld_charges_e": {"Ge54": 0.19, "Si55": 0.21}, "gap_eV": {"r²SCAN+rVV10": 1.41, "HSE06-D3(BJ)": 1.82}, "band_edges_from_the_vacuum_eV": {"r²SCAN+rVV10": {"highest_filled": -7.05, "lowest_empty": -5.64}, "HSE06-D3(BJ)": {"highest_filled": -7.38, "lowest_empty": -5.55}}, "dipole_e_Å": -1.4}, {"state": "the arriving gas", "is": "an atom of H", "bonded_neighbours_Å": {"H81": "none"}, "hirshfeld_charges_e": {"H81": 0.0}, "moments_muB": {"molecule": 1.0, "H81": 1.0}}, {"state": "the path's start", "is": "no minimum, but the outer end of the line along which the etchant was led", "energy_eV": -0.04, "lengths_Å": {"Si55–H81": 4.17, "Si55–Ge54": 2.47}}, {"state": "the path's end", "is": "a minimum", "energy_eV": -1.92, "lengths_Å": {"Si55–H81": 1.49, "Si55–Ge54": 4.08}, "stiff_vibrations_per_cm": [2195], "bonded_neighbours_Å": {"Ge54": "F78 1.80, Si43 2.43, Ge46 2.47", "Si55": "H81 1.49, F79 1.62, Si47 2.34, Si48 2.35", "H81": "Si55 1.49"}, "hirshfeld_charges_e": {"Ge54": 0.25, "Si55": 0.26, "H81": -0.05}, "moments_muB": {"cell": 1.0, "Ge54": 0.51}, "gap_eV": {"r²SCAN+rVV10": 0.94, "HSE06-D3(BJ)": 1.36}, "dipole_e_Å": -1.13}]}, "structures": {"about": "Positions in Å of the reacting groups and the atoms that hold them, with the vacuum along +z. The minima and saddles are r²SCAN+rVV10's. The slab is periodic in its plane, so two bonded atoms may be printed a cell apart.", "the path's start": "Si43 4.11 9.76 13.84; Ge46 1.31 6.95 13.96; Si47 -1.30 9.65 13.94; Si48 1.42 12.37 13.82; Ge54 2.26 8.89 15.09; Si55 0.49 10.62 15.10; F78 2.72 8.51 16.73; F79 0.14 11.05 16.59; H81 -0.37 13.08 18.34", "the path's end": "Si43 4.14 9.76 13.83; Ge46 1.30 6.93 13.94; Si47 -1.33 9.67 13.92; Si48 1.40 12.40 13.81; Ge54 2.90 8.26 15.28; Si55 -0.01 11.12 15.19; F78 4.18 7.00 15.44; F79 0.95 10.24 16.16; H81 -0.86 12.00 16.04"}, "run_times": ["search for the step's paths with the learned potential PET-MAD and D3(BJ), 2 runs (81 atoms): 1,952 to 2,930 s each on 16 vCPUs (AMD EPYC).", "starts for a second search with the learned potential PET-MAD and D3(BJ), 2 runs (81 atoms): 127 to 177 s each on 8 vCPUs (AMD EPYC, Intel Xeon).", "searches for saddles and their ends with a learned potential, and not DFT, 2 runs (81 atoms): 42 to 127 s each on one shared H100.", "search for the lowest product with the learned potential PET-MAD and D3(BJ), 2 runs (81 atoms): 172 to 190 s each on 16 vCPUs (AMD EPYC, Intel Xeon).", "search for open lines to the bond with the learned potential PET-MAD and D3(BJ) (81 atoms): 366 s on 16 vCPUs (AMD EPYC).", "first guesses at the step's saddles with the learned potential PET-MAD and D3(BJ) (81 atoms): 108 s on 16 vCPUs (Intel Xeon).", "relaxations with a learned potential, and not DFT (81 atoms): 16 s on one shared H100.", "checks of the proposed structures with the learned potential PET-MAD and D3(BJ) (81 atoms): 22 s on 8 vCPUs (Intel Xeon).", "search for an intact product with the learned potential PET-MAD and D3(BJ) (81 atoms): 231 s on 16 vCPUs (AMD EPYC).", "single points of a molecule or a capped cluster in HSE06-D3(BJ), ωB97M-V, r²SCAN+rVV10, in a triple-zeta basis, in PySCF, 2 runs (23 to 24 atoms): 390 to 738 s each on 16 vCPUs (AMD EPYC).", "single points of a molecule or a capped cluster in HSE06-D3(BJ), ωB97M-V, r²SCAN+rVV10, in a triple-zeta basis, in PySCF (1 atoms): 7 s on 8 vCPUs (Intel Xeon)."]}